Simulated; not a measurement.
{"formula": "V4O5F7", "space_group": "P1", "property": "Bader charges", "method": {"name": "r²SCAN+U (U = 1 eV on V), with Bader's analysis of the density", "program": "our DFT code", "known_error": "In our tests on over 100 crystals, our DFT code's and VASP's mean charges of an element differed by 0.01 e in the median, and by about 0.3 e at most, in perchlorates, where our DFT code's match a calculation with all the electrons."}, "notes": ["Sites are numbered by element in the order of the structure's list, and are given only where an element's atoms differ by 0.05 e or more.", "A Bader charge is not an oxidation state: in a salt it's usually smaller, and in an alloy it also counts how the atoms share the space.", "Our own script averages the atoms' charges, and gives any maximum of the density on a bond between two like atoms of a non-metal or metalloid to those atoms.", "The remaining notes are on the crystal's structure and ground state.", "In our tests on five chlorides and bromides, the gap in r²SCAN with a U was up to 1.5 eV too narrow. We have tested no fluoride, whose gap may be several eV too narrow.", "r²SCAN+U can choose the wrong magnetic order, or give one to a crystal that really has none.", "A U can give moments to a compound with one d electron that really has none, as it does the metal SrVO₃, and VO₂, whose ions really pair."], "caution": "The crystal's structure or ground state is in some doubt; see the notes after the results.", "structure": {"cell": {"a": 5.125, "b": 5.328, "c": 7.307, "alpha": 87.17, "beta": 89.88, "gamma": 89.87}, "sites": [["V", "1a", 0, 0, 0], ["V", "1a", -0.0008, 0.0667, 0.5123], ["V", "1a", 0.49, 0.492, 0.0159], ["V", "1a", 0.5014, 0.5771, 0.5255], ["O", "1a", 0.2426, 0.818, 0.9597], ["O", "1a", 0.2401, 0.2462, 0.5539], ["O", "1a", 0.5522, 0.543, 0.748], ["O", "1a", 0.6691, 0.2449, 0.0458], ["O", "1a", 0.6722, 0.8219, 0.4626], ["F", "1a", 0.0607, 0.0382, 0.2559], ["F", "1a", 0.1653, 0.3234, 0.9561], ["F", "1a", 0.1728, 0.7406, 0.5505], ["F", "1a", 0.3682, 0.5307, 0.2641], ["F", "1a", 0.7419, 0.329, 0.4532], ["F", "1a", 0.7473, 0.7435, 0.0671], ["F", "1a", 0.8544, 0.0291, 0.7557]], "relaxed_in": "r²SCAN+U (U = 1 eV on V)", "starting_structure": "a calculated one from the Materials Project"}, "values": {"mean_charges_e": {"V": 2.31, "O": -0.86, "F": -0.7}, "charges_of_unlike_sites_e": {"V1": 2.28, "V2": 2.27, "V3": 2.27, "V4": 2.41, "O1": -0.87, "O2": -0.84, "O3": -0.89, "O4": -0.86, "O5": -0.84}, "mean_basin_volumes_Å3": {"V": 7.0, "O": 15.0, "F": 13.6}}, "ground_state": {"method": "r²SCAN+U", "program": "our DFT code", "energy_above_hull_meV_per_atom": 30, "magnetic_order": "antiferromagnetic", "kind_of_order_is_decided_in_this_method": false}, "notes_on_the_results": {"notes": ["The remaining notes are on the crystal's structure and ground state.", "Another structure of this formula, one from the Materials Project in space group P1 too but with its atoms arranged differently, lies 24 meV per atom below the crystal.", "The magnetic order is undecided, since the lowest states are too close to rank with confidence.", "The gap depends on the order: in r²SCAN+U and on the same k-points, another state, with a net moment of 1.0 μB per formula unit, has a gap that is 0.08 eV narrower."]}, "run_times": {"this_property": ["Our DFT code, r²SCAN+U single point with Bader charges (32 atoms, 96 k-points, spin-polarised): 5.0 min on 16 vCPUs (Intel Xeon)."]}}